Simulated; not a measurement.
{"formula": "Tm2S3", "space_group": "R-3c", "property": "band gap under pressure", "method": {"name": "r²SCAN, from cells of slightly less and more volume with the shape and atoms relaxed, at 0 K", "program": "our DFT code", "known_error": "In our tests of r²SCAN on nine mostly stiff crystals without moments, the gap's dE/d ln V was on average 1.0 eV from the measured one and its dE/dP 7 meV per GPa, though a soft crystal's error per GPa can be many times that; none of those tests used our PAW files with 4f in the core."}, "notes": ["With 4f held in the core, the band edges are those of the other electrons, and the real crystal may have a 4f level between them.", "The remaining notes are on the crystal's structure and ground state.", "A real form can lie above another if it is made at high pressure or temperature. DFT can also misrank two forms, as r²SCAN puts rutile above anatase, and hcp Co above bcc.", "Tm is calculated as trivalent, with its 4f electrons held in the core, so their moment and levels are left out. Its PAW file is pslibrary's, regenerated with an added f projector that was set by agreement with VASP.", "Tm's empty 4f level may really lie below the conduction band, and narrow the gap.", "The gap in r²SCAN is usually too narrow, unless a real 4f level lies inside it."], "caution": "Some of these results are doubtful; see the notes after them.", "structure": {"cell": {"a": 6.765, "c": 18.269}, "sites": [["Tm", "12c", 0, 0, 0.1506], ["S", "18e", 0.3031, 0, 0.25]], "relaxed_in": "r²SCAN", "starting_structure": "a measured one from the Crystallography Open Database"}, "values": {"gap_slope_with_pressure_meV_per_GPa": -17.9, "gap_slope_with_log_volume_eV": 1.47, "least_direct_gap_slope_with_log_volume_eV": 0.49, "hydrostatic_bulk_modulus_GPa": 82.2}, "ground_state": {"method": "r²SCAN", "program": "our DFT code", "energy_above_hull_meV_per_atom": 13, "band_gap_eV": 2.92, "magnetic_order_without_4f_moments": "none"}, "notes_on_the_results": {"notes": ["With 2% less and more volume (steps of 0.02 in ln V), and the shape and atoms relaxed, the pressure changes by +1.71 and −1.58 GPa, which is a bulk modulus of 82.2 GPa. Each 1% of volume changes a by 0.30% and c by 0.39%.", "The r²SCAN gap changes by −30 meV when squeezed and by +28 meV when stretched, so dE/d ln V is 1.47 eV and dE/dP is −17.9 meV per GPa.", "The least direct gap changes by −11 meV when squeezed and by +9 meV when stretched, so its dE/d ln V is 0.49 eV and its dE/dP is −6.0 meV per GPa.", "A slope of under 1 eV in the volume is within the method's error, so even its sign is unsure.", "The remaining notes are on the crystal's structure and ground state.", "The crystal lies 13 meV per atom above another structure of this formula, a measured one (COD 1537163) in space group Ia-3."]}, "run_times": {"this_property": ["Our DFT code, r²SCAN relaxation in a fixed cell, 5 runs (10 atoms, 196 k-points): from 7 s to 9 s (both of those: 2 steps) on 16 vCPUs (AMD EPYC), summing to 39 s.", "Our DFT code, r²SCAN single point with band energies, 3 runs (10 atoms, 50 k-points, bands at 29 k-points): 9 to 16 s each on 4 vCPUs (AMD EPYC), summing to 37 s.", "Together these used 13 vCPU-minutes."]}}